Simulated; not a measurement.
{"formula": "Cs2TeI6", "space_group": "Fm-3m", "property": "orbital make-up of the electronic states", "method": {"name": "r²SCAN+rVV10, with Löwdin's projections of the states", "program": "our DFT code", "known_error": "In our tests on 61 crystals, our DFT code and VASP agreed within 0.05 eV on a centre and 1 point on a share nine times in ten, but another choice of orbitals often changes a share by 10 to 60% of itself, and typically moves a centre by 0.1 eV, or by 0.3 for an early metal's d and 0.7 for a metal's p."}, "notes": ["Our DFT code projects the states on free atoms' orbitals, made orthogonal by Löwdin's method, and our own script averages over energy, so counts and shares are approximate.", "A shell's centre is the mean energy of the middle 80% of its filled states, over all its element's atoms, and its marks are the means around their 10% and 90% points. Its count includes its share of the bonds, so a formally empty shell has one too.", "Energies are from the valence-band top, and states are counted down to −17 eV. A shell may have gaps between its marks, so its centre is a mean and needn't be a level. Weight in a distant band can pull a mark far out, and the centre too.", "The shares of the highest filled and the lowest empty state are means over any states that are degenerate with them. Those within 0.3 eV can differ, since a flatter band nearby can outweigh that state.", "The rest of the states lies in shells that aren't named, such as most elements' outer s, or in no orbital, as between the atoms. Most metals' empty p shells aren't projected on, so their neighbours' counts and shares take in part of that weight.", "The empty d shell of Cs isn't projected on, so the other atoms' shares take in part of that weight.", "These states are calculated without spin–orbit coupling, which would split Cs 5p, I 5p and Te 5p.", "The remaining notes are on the crystal's structure and ground state.", "The gap of a halide in r²SCAN+rVV10 is typically 25 to 35% too narrow, by our tests.", "With spin–orbit coupling a gap in r²SCAN+rVV10 is usually too narrow, so it needn't be nearer the real one than the gap without."], "values": {"filled_shells": {"Cs 5p": {"electrons_per_atom": 6.0, "centre_eV": -7.39, "lower_mark_eV": -7.4, "upper_mark_eV": -7.4}, "Te 5s": {"electrons_per_atom": 2.0, "centre_eV": -11.28, "lower_mark_eV": -13.4, "upper_mark_eV": -3.5}, "Te 5p": {"electrons_per_atom": 3.2, "centre_eV": null, "lower_mark_eV": null, "upper_mark_eV": -3.3}, "I 5p": {"electrons_per_atom": 5.4, "centre_eV": -1.24, "lower_mark_eV": -3.2, "upper_mark_eV": -0.3}}, "shares_within_0.3_eV_of_the_valence_band_top_percent": {"I 5p": 95, "Te 5s": 4, "the rest": 1}, "shares_within_0.3_eV_of_the_conduction_band_bottom_percent": {"Te 5p": 48, "I 5p": 44, "the rest": 8}, "shares_of_the_highest_filled_state_percent": {"I 5p": 100}, "shares_of_the_lowest_empty_state_percent": {"Te 5p": 51, "I 5p": 40, "the rest": 9}}, "structure": {"cell": {"a": 11.683}, "sites": [["Cs", "8c", 0.25, 0.25, 0.25], ["Te", "4a", 0, 0, 0], ["I", "24e", 0.252, 0, 0]], "relaxed_in": "r²SCAN+rVV10", "starting_structure": "a calculated one from the Materials Project"}, "ground_state": {"method": "r²SCAN+rVV10", "program": "our DFT code", "energy_above_hull_meV_per_atom": 0, "magnetic_order": "none"}, "notes_on_the_results": {"notes": ["Part of Te 5p lies far down, among the s bands, which pull its lower mark down to −9.4 eV, and can pull its centre too, which comes out at −4.33 eV, so neither is given as a value.", "The highest energy at which Cs 5p holds most of the states is −7.29 eV, and the next band begins 2.80 eV above that."]}, "run_times": {"this_property": ["Our DFT code, r²SCAN+rVV10 single point with density of states (9 atoms, 4×4×4 k-mesh, 9×9×9 k-mesh for the density of states): 13 s on 16 vCPUs (AMD EPYC)."]}}